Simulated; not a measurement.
{"formula": "Mn7SbO8(AsO4)", "space_group": "Imma", "property": "band gap and magnetic moments under pressure", "method": {"name": "r²SCAN+U (U = 1.7 eV on Mn), from cells of slightly less and more volume with the shape and atoms relaxed, at 0 K", "program": "dft", "known_error": "In our tests of r²SCAN on nine mostly stiff crystals without moments, the gap's dE/d ln V was on average 1.0 eV from the measured one and its dE/dP 7 meV per GPa, though a soft crystal's error per GPa can be many times that, and those tests say nothing of a magnet's slopes."}, "notes": ["The slopes leave out spin–orbit coupling, which can change them.", "The remaining notes are on the crystal's structure and ground state.", "A non-collinear magnetic order, of which none was calculated, may be lower.", "In our tests on oxides of divalent Mn or Ni, the gap in r²SCAN with a U was mostly too narrow, by up to 1.8 eV.", "r²SCAN+U can choose the wrong magnetic order, or give one to a crystal that really has none."], "caution": "The crystal's structure or ground state is in some doubt; see the notes after the results.", "values": {"gap_slope_with_pressure_meV_per_GPa": -9.3, "gap_slope_with_log_volume_eV": 1.25, "least_direct_gap_slope_with_log_volume_eV": 1.42, "log_moment_slope_with_log_volume": 0.1, "hydrostatic_bulk_modulus_GPa": 135}, "structure": {"cell": {"a": 6.143, "b": 18.97, "c": 8.797}, "sites": [["Mn", "4c", 0.25, 0.25, 0.25], ["Mn", "8g", 0.25, 0.0935, 0.25], ["Mn", "8h", 0, 0.0736, 0.631], ["Mn", "8h", 0, 0.1664, 0.9749], ["Sb", "4a", 0, 0, 0], ["As", "4e", 0, 0.25, 0.6206], ["O", "8h", 0, 0.0103, 0.225], ["O", "8h", 0, 0.1715, 0.2163], ["O", "8h", 0, 0.1763, 0.7302], ["O", "8i", 0.23, 0.25, 0.5118], ["O", "16j", 0.2223, 0.077, 0.9949]], "relaxed_in": "r²SCAN+U (U = 1.7 eV on Mn)", "starting_structure": "a measured one from the Crystallography Open Database"}, "ground_state": {"method": "r²SCAN+U", "program": "dft", "energy_above_hull_meV_per_atom": 0, "band_gap_eV": 1.12, "band_gap_with_spin_orbit_eV": 1.12, "magnetic_order": "ferrimagnetic", "kind_of_order_is_decided_in_this_method": false}, "notes_on_the_results": {"notes": ["With 2% less and more volume (steps of 0.02 in ln V), and the shape and atoms relaxed, in the same magnetic order, the pressure changes by +2.82 and −2.58 GPa, which is a bulk modulus of 135 GPa. Each 1% of volume changes a by 0.29%, b by 0.29% and c by 0.42%.", "The r²SCAN+U gap changes by −25 meV when squeezed and by +25 meV when stretched, so dE/d ln V is 1.25 eV and dE/dP is −9.3 meV per GPa.", "The least direct gap changes by −29 meV when squeezed and by +28 meV when stretched, so its dE/d ln V is 1.42 eV and its dE/dP is −10.5 meV per GPa.", "The integral of the spin density's size, which is 1.61 μB per atom, changes by −0.21% when squeezed and by +0.21% when stretched, so d ln m/d ln V is 0.10. The net moment doesn't change.", "The remaining notes are on the crystal's structure and ground state.", "The magnetic order is undecided, since the lowest states are too close to rank with confidence.", "The gap depends on the order: in r²SCAN+U and on the same k-points, another state, with opposed spins and no net moment, has a gap that is 0.51 eV narrower.", "In its magnetic order, a distortion shifts atoms by up to 0.01 Å, which is averaged out in the structure that is given."]}, "run_times": {"this_property": ["r²SCAN+U relaxation in a fixed cell, 6 runs (42 atoms, 72 k-points, spin-polarised): from 2.3 min (3 steps) to 4.0 min (5 steps) on 16 vCPUs (Intel Xeon), summing to 18 min.", "r²SCAN+U single point with band energies, 3 runs (42 atoms, 72 k-points, bands at 26 k-points, spin-polarised): 49 s to 2.4 min each on 16 vCPUs, summing to 5.2 min.", "Together these used 6.2 vCPU-hours."]}}